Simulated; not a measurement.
{"formula": "C26H22Bi2Br6S4", "space_group": "P-1", "property": "surface energy and band edges", "of": {"face": "(-1 1 3)", "termination": "Br (out of H4Br), with H at 1.11 Å, H2S at 1.32 Å, 4 H (out of H4Br) at 1.64 Å and 2 C at 1.87 Å beneath it as cut"}, "method": {"name": "r²SCAN+rVV10 on a slab, with HSE06 for the band edges that are marked so", "program": "dft", "known_error": "In our tests on ten faces, ionisation energies were on average 0.4 eV off in HSE06 and 0.8 in r²SCAN, and up to 1.1 and 1.7 too low (MgO), and seven faces' affinities 0.3 and 0.4 eV off on average, and up to 0.9 and 1.2; the surface energy is untested."}, "notes": ["The band edges are the crystal's own, and leave out the face's states in the gap.", "Layers, chains or molecules can stay where the learned potential left them, with forces under the limit, so the outer atoms' moves are unsure.", "The cut isn't flat, but goes round some atoms.", "The slab is bare and stoichiometric. A learned potential (PET-OMat) chose its cut and starting positions, from which r²SCAN+rVV10 relaxed it, with its middle held. A reconstruction may have been missed.", "The remaining notes are on the crystal's structure and ground state.", "Without spin–orbit coupling, the gap in r²SCAN+rVV10 of a compound of Pb, Bi or Po can be far wider than the real one, as it is in PbTe and Bi₂Te₃.", "With spin–orbit coupling a gap in r²SCAN+rVV10 is usually too narrow, so it needn't be nearer the real one than the gap without."], "caution": "Some of these results are doubtful; see the notes after them.", "values": {"surface_energy_J_per_m2": 0.18, "ionisation_energy_eV": 5.85, "electron_affinity_eV": 3.66, "ionisation_energy_hse06_eV": 6.14, "electron_affinity_hse06_eV": 3.4, "gap_at_face_eV": 1.54, "filled_surface_states_above_valence_top_eV": 0.44, "empty_surface_states_below_conduction_bottom_eV": 0.21, "tensile_surface_stress_averaged_over_directions_N_per_m": 0.1, "outer_atoms_move_out_from_slab_middle_A": {"Br": -0.09}}, "structure": {"cell": {"a": 6.835, "b": 9.502, "c": 13.503, "alpha": 78.51, "beta": 89.01, "gamma": 71.33}, "sites": [["C", "2i", 0.0641, 0.4582, 0.1022], ["C", "2i", 0.1005, 0.0164, 0.1581], ["C", "2i", 0.0886, 0.5894, 0.9316], ["C", "2i", 0.1082, 0.1956, 0.7976], ["C", "2i", 0.1545, 0.5495, 0.0344], ["C", "2i", 0.1714, 0.308, 0.7339], ["C", "2i", 0.2054, 0.5241, 0.3726], ["C", "2i", 0.1936, 0.1393, 0.896], ["C", "2i", 0.3051, 0.6032, 0.0692], ["C", "2i", 0.3255, 0.3556, 0.7672], ["C", "2i", 0.3441, 0.1895, 0.9302], ["C", "2i", 0.4151, 0.2965, 0.8659], ["C", "2i", 0.4324, 0.6514, 0.0994], ["Bi", "2i", 0.2332, 1.0066, 0.5958], ["H", "2i", 0.0489, 0.902, 0.8715], ["H", "2i", 0.1137, 0.4266, 0.1816], ["H", "2i", 0.1626, 0.6553, 0.8783], ["H", "2i", 0.1883, 0.9641, 0.0993], ["H", "2i", 0.144, 0.0547, 0.946], ["H", "2i", 0.1904, 0.0718, 0.1929], ["H", "2i", 0.23, 0.4028, 0.3857], ["H", "2i", 0.2449, 0.5648, 0.2963], ["H", "2i", 0.2991, 0.548, 0.4274], ["H", "2i", 0.3727, 0.4422, 0.7175], ["H", "2i", 0.4078, 0.1469, 1.0075], ["S", "2i", 0.0709, 0.8691, 0.2566], ["S", "2i", 0.0653, 0.3785, 0.6083], ["Br", "2i", 0.0054, 0.8073, 0.6082], ["Br", "2i", 0.4569, 0.8295, 0.4587], ["Br", "2i", 0.4633, 0.8251, 0.7614]], "relaxed_in": "r²SCAN+rVV10", "starting_structure": "a measured one from the Crystallography Open Database", "slab": {"atoms": 300, "thickness_A": 17.1, "surface_cell": {"a": 13.36, "b": 18.21, "gamma": 77.9}}}, "ground_state": {"method": "r²SCAN+rVV10", "program": "dft", "energy_above_hull_meV_per_atom": 176, "magnetic_order": "none"}, "notes_on_the_results": {"notes": ["Relaxing moves Br atoms by up to 1.2 Å, so the values are of a face that has rearranged, and may no longer end as it was cut.", "The cut breaks 0.8 Bi–Br (3.01 Å) and 0.8 Bi–S (2.98 Å) bonds per nm², besides 0.8 Bi–S (3.39 Å) contacts, for the two new faces together.", "The values leave out spin–orbit coupling, which takes the crystal's gap from 2.18 to 1.62 eV, and can move both band edges.", "Another cut of this face gives 0.18 J/m²."]}, "run_times": {"this_property": ["The learned potential PET-OMat, first guess at the structure, which DFT may not use (60 atoms): 21 s on 4 vCPUs (Intel Xeon).", "The learned potential PET-OMat, screening and relaxations of candidate slabs, 4 runs: from 5.5 min (at most 128 atoms, 1 face) to 33 min (at most 128 atoms, 11 faces) on 16 vCPUs, summing to 64 min.", "r²SCAN+rVV10 relaxation in a fixed cell, 8 runs (cell with vacuum): from 67 s (180 atoms, 3 k-points, 7 steps) to 7.0 min (180 atoms, 6 k-points, 19 steps) on 16 vCPUs (Intel Xeon), summing to 36 min.", "r²SCAN+rVV10 single point, 16 runs: from 10 s (60 atoms, 18 k-points) to 2.8 min (300 atoms, 4 k-points, cell with vacuum) on 16 vCPUs, summing to 17 min.", "r²SCAN+rVV10 single point with band energies, 6 runs: from 8 s (60 atoms, 12 k-points, bands at 1 k-point) to 6.5 min (300 atoms, 4 k-points, bands at 10 k-points, cell with vacuum) on 16 vCPUs (Intel Xeon), summing to 19 min.", "HSE06 single point with band energies (60 atoms, 12 k-points, bands at 6 k-points): 52 s on 32 vCPUs (AMD EPYC).", "HSE06 single point, 4 runs (cell with vacuum): from 57 s (120 atoms, 2 k-points) to 3.1 min (180 atoms, 1 k-point) on 16 vCPUs (Intel Xeon), summing to 8.4 min.", "Together these used 39 vCPU-hours.", "These runs were for 4 cuts of its faces together."]}}